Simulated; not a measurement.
{"formula": "SnP2S6", "space_group": "R3", "property": "the gap and the moments in a hybrid functional", "method": {"name": "a hybrid functional, starting from the crystal as relaxed in r²SCAN+rVV10", "program": "dft", "settings": {"hybrid": "PBE0"}, "run_in": "PBE0", "as_run": ["The DFT code calculated the crystal as relaxed in r²SCAN+rVV10, with no atom moved, in PBE0, which has 25% exact exchange at every range, with the rest of exchange and correlation from PBE."], "in_general": "Bands and any moments are made self-consistent in the hybrid from the ground state's magnetic order, with atoms held and without spin–orbit coupling. The less a crystal screens, the more exact exchange it needs. In our tests against 125 nonmagnetic solids' measured gaps, HSE06 was mostly nearer where PBE0 gave under 5 eV, which averaged 0.5 too wide. PBE0 was nearer above. Beyond 6.5 eV both fell short. The DFT code gives the levels and the moments, and our own scripts find the band edges among them."}, "notes": ["The DFT code calculated the crystal as relaxed in r²SCAN+rVV10, with no atom moved, in PBE0, which has 25% exact exchange at every range, with the rest of exchange and correlation from PBE."], "values": {"band_gap_by_PBE0_in_eV": 2.85}, "structure": {"cell": {"a": 6.017, "c": 19.484}, "sites": [["Sn", "3a", 0, 0, 0], ["P", "3a", 0, 0, 0.2757], ["P", "3a", 0, 0, 0.3896], ["S", "9b", 0.0122, 0.3393, 0.0845], ["S", "9b", 0.0132, 0.676, 0.9148]], "relaxed_in": "r²SCAN+rVV10", "starting_structure": "a calculated one from the Materials Project"}, "notes_on_the_results": {"notes": ["Band gap (PBE0): 2.85 eV, indirect, from a point near k = (0.68, −0.34, 0.25) to Γ. The least direct gap is 3.06 eV, at a point near k = (0.66, −0.35, 0.21). r²SCAN+rVV10's own gap is 1.56 eV, and its least direct gap is 1.73 eV. Here k is in the reciprocal axes of the conventional cell."]}, "run_times": {"this_calculation": ["PBE0 single point with band energies (9 atoms, 4×4×4 k-mesh, bands at 4 k-points): 18 s on 16 vCPUs (AMD EPYC)."]}}